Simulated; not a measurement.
{"formula": "Bi2Se3", "space_group": "R-3m", "property": "sound speeds, the Debye temperature, and rough estimates of the thermal conductivity", "method": {"name": "Christoffel's equation for sound, starting from the crystal as relaxed in r²SCAN", "program": "VASP 6.6.1", "run_in": "r²SCAN", "by_quantity": ["Debye temperature, longitudinal speed of sound, transverse speed of sound: r²SCAN, from the elastic constants"], "in_general": "The elastic constants, from strained cells in the ground state's own method, give the speeds and the Debye temperature. Cahill's model gives the conductivity of a glass, and Slack's formula a rough one for the crystal, with no scattering calculated and the anharmonicity guessed from Poisson's ratio. In our test on 51 measured crystals, with r²SCAN's elastic constants, Slack's was typically off by a factor of 2.6, either way. The ground state's own program gives the stresses. Our own scripts fit the elastic constants to them, and apply the published formulas.", "caveats": ["r²SCAN has no long-range dispersion forces, so any speed that rests on contacts between neutral layers, chains or molecules is unsure."]}, "notes": ["r²SCAN has no long-range dispersion forces, so any speed that rests on contacts between neutral layers, chains or molecules is unsure."], "structure": {"cell": {"a": 4.164, "c": 30.222}, "sites": [["Bi", "6c", 0, 0, 0.3976], ["Se", "3a", 0, 0, 0], ["Se", "6c", 0, 0, 0.2178]], "relaxed_in": "r²SCAN", "starting_structure": "a measured one from the Crystallography Open Database"}, "values": {"longitudinal_sound_speed_of_a_polycrystal_in_km/s": 2.43, "shear_sound_speed_of_a_polycrystal_in_km/s": 1.43, "Debye_mean_of_the_sound_speeds_in_km/s": 1.46, "highest_sound_speed_in_any_direction_in_km/s": 3.29, "lowest_sound_speed_in_any_direction_in_km/s": 1.04, "acoustic_impedance_of_a_polycrystal_in_MRayl": 17.5, "Debye_temperature_from_the_elastic_constants_in_K": 139, "least_lattice_thermal_conductivity_at_300_K_by_Cahill's_model_in_W/(m_K)": 0.3, "lattice_thermal_conductivity_at_300_K_by_Slack's_formula_in_W/(m_K)": 2.0}, "notes_on_the_results": {"notes": ["Sound, from the elastic constants by VASP's r²SCAN: in a polycrystal 2.43 km/s lengthwise and 1.43 in shear, from a bulk modulus of 23.0 GPa, a shear modulus of 14.7 GPa and a density of 7.19 g/cm³. Its acoustic impedance is 17.5 MRayl.", "The three waves' speeds in km/s are 3.27, 2.00 and 1.04 along a; 1.63, 1.11 and 1.11 along c. Over all directions they range from 1.04 to 3.29.", "Debye temperature: 139 K, from a mean speed of 1.46 km/s, which is over the single crystal's directions and weights the slowest waves most.", "Cahill's model gives 0.30 W/(m K) at 300 K for the conductivity that its lattice would have as a glass, which is roughly the least that it could have.", "Slack's formula gives 2 W/(m K) at 300 K, for 5 atoms in the primitive cell and a Grüneisen parameter of 1.44, which is only guessed from Poisson's ratio, 0.24. No scattering of phonons was calculated."]}, "run_times": {"this_calculation": ["The learned potential PET-OMat, finite-difference Hessian to precondition DFT's relaxation, 5 runs (5 atoms): 7 to 9 s each on 4 vCPUs (Intel Xeon), summing to 40 s.", "VASP, r²SCAN relaxation in a fixed cell for the elastic constants, 5 runs (5 atoms, 432 k-points): from 1.7 min (2 steps) to 5.7 min (3 steps) on 16 vCPUs, summing to 21 min.", "VASP, r²SCAN single point for the elastic constants (5 atoms, 432 k-points): 1.9 min on 4 vCPUs (AMD EPYC).", "Together these used 5.9 vCPU-hours."]}}